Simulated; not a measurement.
{"formula": "Be2GeSiP4", "space_group": "I-4", "property": "refractive index and optical absorption", "method": {"name": "r²SCAN by independent particles, moved to HSE06's gap, without excitons, local fields, phonons or spin–orbit coupling", "program": "dft", "known_error": "In our tests on 54 crystals with direct gaps over 1.2 eV, it missed the refractive index measured below the gap by 3% on average, while Abbe numbers were about a quarter too high, and absorption near the edge was often only half the measured."}, "notes": ["The onsets share the error of HSE06's gap. In our tests on 150 semiconductors to which it gave 1 to 4 eV, HSE06 missed the measured gap by 0.3 eV on average, and was up to about 1 eV too narrow in ionic ones."], "caution": "Some of these results are doubtful; see the notes after them.", "values": {"refractive_index_at_long_wavelengths": 2.98, "electronic_permittivity": 8.88, "refractive_index_at_589_nm": 3.24, "refractive_index_at_589_nm_by_polarisation": {"across c": 3.24, "along c": 3.23}, "birefringence_at_long_wavelengths": 0.012, "birefringence_at_589_nm": 0.014, "abbe_number": null, "onset_of_direct_absorption_at_1_per_μm_eV": 2.58, "onset_above_band_gap_eV": 1.01, "onset_of_direct_absorption_at_10_per_μm_eV": 3.55, "direct_absorption_at_589_nm_per_μm": 0.1, "efficiency_of_an_ideal_solar_cell_0.5_μm_thick_by_direct_absorption_percent": 7.6}, "structure": {"cell": {"a": 5.151, "c": 10.295}, "sites": [["Be", "2a", 0, 0, 0], ["Be", "2c", 0, 0.5, 0.25], ["Ge", "2b", 0, 0, 0.5], ["Si", "2d", 0, 0.5, 0.75], ["P", "8g", 0.2306, 0.2437, 0.1274]], "relaxed_in": "r²SCAN", "starting_structure": "a calculated one from the Open Quantum Materials Database"}, "ground_state": {"method": "r²SCAN", "program": "dft", "energy_above_hull_meV_per_atom": 0, "magnetic_order": "none"}, "notes_on_the_results": {"notes": ["Every transition is moved up by 0.39 eV, which makes the least direct gap 1.93 eV, as in HSE06. The band gap in HSE06 is 1.57 eV, and without phonons nothing is absorbed between the two.", "The transition across r²SCAN's least direct gap, at Γ, is forbidden or nearly so: its Kane energy 2|p|²/m is under 0.01 eV. The first transition at that point whose mean Kane energy is 1 eV or more lies 2.06 eV higher.", "Direct absorption that is under 1 per μm, but can still matter in a thick piece, begins at the least direct gap of 1.93 eV.", "The polarisations' onsets lie close together: their spread, from where one reaches 1 per μm to where all do, is 0.06 eV.", "Up to 9 eV, the mean ε₂, smoothed, has a peak of 22 at 5.2 eV.", "Light of 589 nm lies above the direct gap, so the index there is the real part of a complex one, which we haven't tested and which can change fast with the wavelength. The mean index rises by 0.2261 from 656 to 486 nm, for an Abbe number of 9.9, which doesn't count, since the crystal absorbs at or near those wavelengths.", "Sunlight (AM1.5G) offers 26.4 mA/cm² above the band gap of 1.57 eV, of which a film 500 nm thick on a mirror, with no reflection at its front, absorbs 6.7. With only the radiative loss of a perfect absorber with that gap, a film's efficiency would be 7.6%. That counts only direct absorption. With so indirect a gap a real film also absorbs with a phonon's help, as silicon does, and could be far more efficient.", "The remaining notes are on the crystal's structure and ground state.", "At its size, the gap in r²SCAN is typically 20 to 40% too narrow, by our tests, and can be under half the real one."]}, "run_times": {"this_property": ["HSE06 single point with band energies (8 atoms, 128 k-points, bands at 2 k-points): 40 s on 16 vCPUs (AMD EPYC).", "r²SCAN single point with independent-particle optics, 2 runs (8 atoms, 128 k-points): 4 s (1 k-point for the optics, 13 empty bands) and 28 s (29 empty bands) on 4 vCPUs (AMD EPYC).", "Together these used 13 vCPU-minutes."]}}